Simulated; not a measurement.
{"material": "amorphous Ta₅₇La₄₃ oxide", "nominal_atomic_percent": {"La": 14.01, "O": 67.43, "Ta": 18.57}, "how_its_cells_were_made": "The learned potential PET-MAD-S 1.6 cooled 6 melts of about 98 atoms (starting temperature 4300 to 4500 K) at 95 to 99 K/ps, with its pressure corrected to DFT's, to 45% of their starting temperature, and then to 300 K in a few ps. VASP, in r²SCAN+rVV10 without spin, then relaxed each glass's atoms and volume at 0 K. Springs kept the hot anions from pairing. So fast a quench leaves more disorder than a real glass has, and the composition may really crystallise or unmix.", "cell": "Number 2 of 6. One cell's values scatter about the glass's.", "atoms_in_the_cell": {"La": 14, "O": 66, "Ta": 18}, "structure": {"method": "A learned potential's quench, last relaxed in r²SCAN+rVV10 by our DFT code.", "cubic_cell_side_angstrom": 11.331, "positions_angstrom": {"La": [[1.93, 2.88, 2.86], [7.24, 0.51, 0.85], [4.45, 1.79, 8.65], [1.1, 10.84, 8.03], [8.77, 0.96, 8.15], [10.48, 5.69, 0.88], [0.36, 10.72, 4.02], [0.38, 6.68, 7.37], [3.65, 4.72, 11.24], [4.99, 8.63, 0.07], [8.92, 5.7, 4.69], [1.2, 8.35, 11.03], [5.93, 8.72, 6.35], [3.81, 5.18, 5.59]], "O": [[6.58, 8.27, 1.95], [8.42, 10.21, 10.07], [1.57, 9.85, 5.83], [1.83, 6.92, 5.35], [7.77, 7.04, 9.71], [0.18, 10.0, 1.58], [2.57, 5.29, 3.35], [2.74, 1.66, 0.99], [10.19, 10.63, 7.02], [8.36, 1.77, 5.82], [8.69, 9.9, 1.57], [6.01, 0.92, 4.98], [8.07, 2.87, 1.45], [9.27, 5.93, 7.16], [0.56, 4.32, 7.55], [0.21, 1.18, 5.74], [9.38, 3.61, 3.8], [6.83, 5.24, 2.95], [0.01, 1.44, 3.06], [4.34, 3.67, 9.61], [5.19, 0.43, 10.79], [5.92, 3.45, 4.33], [3.05, 6.1, 7.69], [10.01, 8.2, 11.11], [4.77, 3.27, 6.7], [1.46, 3.63, 10.45], [5.12, 8.54, 9.09], [7.99, 8.24, 7.6], [6.1, 3.87, 0.44], [8.74, 7.15, 2.48], [11.26, 10.44, 10.14], [7.36, 4.48, 9.17], [2.33, 1.59, 7.44], [1.22, 6.72, 1.4], [7.83, 8.02, 4.87], [11.01, 5.95, 3.5], [4.27, 9.97, 4.66], [10.96, 2.15, 8.36], [11.11, 3.62, 1.67], [5.84, 1.53, 2.44], [8.21, 5.49, 0.39], [7.68, 1.85, 10.23], [1.94, 8.59, 3.42], [3.14, 0.93, 3.71], [9.29, 10.05, 4.39], [6.61, 1.66, 7.67], [7.71, 10.46, 6.36], [4.21, 3.76, 2.17], [9.8, 0.92, 0.72], [9.75, 3.73, 10.54], [5.4, 6.42, 0.64], [10.34, 8.46, 8.24], [3.26, 7.13, 10.45], [3.64, 8.82, 6.99], [11.28, 5.82, 9.71], [7.4, 4.41, 6.46], [8.58, 0.97, 3.16], [5.98, 6.48, 7.2], [6.76, 10.3, 3.57], [4.67, 10.68, 1.79], [2.92, 9.69, 0.28], [2.72, 0.31, 9.73], [4.41, 7.37, 4.95], [10.46, 7.88, 5.58], [1.94, 3.48, 5.29], [1.74, 8.46, 8.7]], "Ta": [[9.83, 2.44, 2.45], [10.22, 10.49, 0.39], [2.92, 8.62, 5.14], [7.58, 5.96, 7.98], [3.44, 0.21, 0.12], [4.75, 0.1, 3.52], [3.48, 7.66, 8.58], [1.01, 2.56, 6.63], [1.37, 6.67, 3.34], [8.97, 8.48, 9.55], [7.03, 6.39, 1.53], [6.47, 2.82, 6.11], [8.05, 8.9, 3.11], [7.79, 3.62, 10.81], [0.02, 3.89, 9.43], [7.86, 0.3, 4.76], [5.97, 3.41, 2.41], [9.31, 9.08, 6.39]]}}, "density": {"method": "The volume that VASP's r²SCAN+rVV10 gave after the learned potential's quench.", "known_error": "It was 4% from the measured density (root mean square) in 45 oxide glasses and dense films.", "g_per_cm3": 7.14}, "thermal_conductivity": {"method": "Calculated by the harmonic theory of Allen and Feldman, in r²SCAN+rVV10 without spin, by our plane-wave PAW DFT code. That relaxed the cell's atoms again at its volume, to 0.003 eV/Å, and found its force constants by perturbation theory, at 500 eV and Γ. They were interpolated to 4×4×4 wavevectors, with the long-ranged forces of the Born charges. A mode's diffusivity sums its couplings to the others by the heat flux, and we gave that sum's delta function a Gaussian's standard deviation of 0.99 meV, which is four spacings of the lower half of the modes. The modes have Bose–Einstein statistics, and the structure is frozen at every temperature. Anharmonicity, the long free paths of sound waves, any electrons' heat and a film's interfaces are left out.", "known_error": "It usually reads low, and it failed its check on films. For about 55 bulk oxide glasses at room temperature, it gave a median 0.8 of the measured value, and 0.65 to 1.1 for eight in ten. About a quarter of those were measured as diffusivities, which we multiplied by our own heat capacities. For 19 oxide and nitride films the median was 0.8 too, but that range was 0.5 to 1.6, and it predicted the changes between one laboratory's films no better than assuming none. In–Zn and In–Ga–Zn oxides read 0.45 to 0.75, and no oxide of Hf or Zr could be checked. Other temperatures are nearly unchecked, and the cold values can be much lower still, as Si₃N₄'s was at 100 K.", "cautions": ["Some of these results are doubtful; see the notes after them."], "at_300_k_w_per_m_k": 0.686, "along_x_y_and_z_at_300_k_w_per_m_k": [0.621, 0.691, 0.746], "by_temperature_w_per_m_k": {"100 K": 0.403, "150 K": 0.514, "200 K": 0.591, "250 K": 0.646, "300 K": 0.686, "400 K": 0.737, "500 K": 0.765, "600 K": 0.783}, "notes_on_the_results": {"cautions": ["In this cell, some interpolated modes away from Γ are imaginary, and are left out."]}}, "dielectric_response": {"method": "Perturbation theory in r²SCAN+rVV10 by our DFT code, on a shifted 2×2×2 mesh, with the ions' part from the harmonic modes at Γ. One soft mode can dominate that part in a cell.", "known_error": "These weren't themselves checked against measurements. In 356 oxide cells both constants were a median 2% above those of a method in VASP, whose static constant erred by about 25% against measured oxides. That one was 1.6 to 1.8 times too high for five of nine films with much La or Zr, and only 0.4 to 0.6 of the four highest measured constants, those of Nb₂O₅, SrTa₂O₆, LaLuO₃ and a bismuth borate.", "electronic_dielectric_constant": 4.11, "static_dielectric_constant": 19.9, "mean_born_charges_e": {"La": 4.36, "O": -2.41, "Ta": 5.46}}, "run_times": ["r²SCAN+rVV10 relaxation, perturbation theory with a field and Allen–Feldman sums in our DFT code (98 atoms): 735 s on 16 vCPUs (AMD EPYC)."]}